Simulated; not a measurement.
{"formula": "Zr3GeO8", "space_group": "I-42m", "property": "point defect", "of": {"defect": "Zr on Ge's site"}, "method": {"name": "DD-RSH-CAM supercell at one k-point, with the atoms relaxed from where r²SCAN left them after a search in PBEsol, and corrected for its size, with r²SCAN's changes of energy in a larger supercell of 144 atoms", "program": "VASP 6.6.1, with our DFT code for the band gap and the permittivities, and pydefect 0.10.1 for the correction", "known_error": "This sort of defect wasn't checked systematically, but donors' levels deeper than 0.1 eV were 0.4 eV from measured ones on average, and anion vacancies' 0.2 eV; those tests had no larger supercell and no relaxation in the hybrid."}, "notes": ["Charges from +2 to −2 were calculated, in a supercell of 60 atoms whose images lie 9.5 Å apart. There, at one mean-value k-point, away from Γ, VASP relaxed 17 defect structures with PBEsol, and then, with r²SCAN, the best at each charge that the defect held. A relaxation stops, often at its first step in the second functional, once it is predicted to gain under 4 meV more in the first or 8 meV in the second, and that gain is counted. One that runs out of steps may have up to 50 meV left. The size correction (after Kumagai and Oba) uses a static permittivity of 16 to 27 by axis.", "Where Zr has a partly filled d or f shell, its levels are less sure, since its starting structures and spins are r²SCAN's, and a hybrid too can misplace such a shell.", "An electron that might trap itself beside it wasn't sought. This Zr has no valence electron left to give once the defect's charge is 0, so at +2 the further holes are on the host's atoms, some of which may have formed a new bond. Only the nearest neighbours are listed, so longer bonds may be left out.", "The remaining notes are on the crystal's structure and ground state.", "The gap in r²SCAN is typically 20 to 30% too narrow, by our tests."], "caution": "Some of these results are doubtful; see the notes after them.", "structure": {"cell": {"a": 5.015, "c": 10.493}, "sites": [["Zr", "2a", 0, 0, 0], ["Zr", "4d", 0, 0.5, 0.25], ["Ge", "2b", 0, 0, 0.5], ["O", "8i", 0.1961, 0.1961, 0.1598], ["O", "8i", 0.2132, 0.2132, 0.4113]], "relaxed_in": "r²SCAN", "starting_structure": "a measured one from the Crystallography Open Database"}, "values": {"host_band_gap_eV": 6.74, "stable_charges": null, "transition_levels": [{"charges": "+2/0", "above_valence_band_eV": 1.44, "below_conduction_band_eV": 5.3}, {"charges": "0/-2", "above_valence_band_eV": null, "below_conduction_band_eV": null}]}, "ground_state": {"method": "r²SCAN", "program": "our DFT code", "energy_above_hull_meV_per_atom": 2, "magnetic_order": "none"}, "notes_on_the_results": {"notes": ["VASP then relaxed the perfect cell and five of the defect's structures in DD-RSH-CAM, on the same lattice. The perfect cell's atoms moved by up to 0.02 Å, which gained 0.11 eV, and the defect's structures were given the same moves beforehand. The valence-band top is the perfect cell's highest level, moved by r²SCAN's step from its k-point to the true top, and the gap of 6.7 eV is DD-RSH-CAM's by our DFT code. DD-RSH-CAM's share of exact exchange falls from 100% at short range to 21% at long range, which is the inverse of the crystal's electronic permittivity, and is half way between at 0.3 Å. Where a band edge is made of d levels whose shell isn't full, DD-RSH-CAM's gap can be far too wide: by 1 to 3 eV in the monoxides from MnO to NiO (Liu et al., 2020, J. Phys.: Condens. Matter 32, 015502). In our tests it is 0.7 eV too wide in TiO₂, whose shell is empty, and in LiCoO₂, whose cobalt has no moment, it is 6.5 eV where HSE06 gives 4.2.", "The study in r²SCAN has these doubts. At a charge of −2, but for the move of the conduction-band bottom to HSE06's, electrons are bound hardly more deeply than in the perfect crystal, if at all, and may lie on the host. So that charge isn't counted. Whether a charge more negative than 0 is stable isn't known, since that turns on an energy that this method can't give. The hybrid started only from its structures, so a level beside a charge of −2 isn't settled here either.", "With r²SCAN, VASP also relaxed the states that are stable or nearly so in a larger supercell, of 144 atoms whose images lie 11.9 Å apart, and corrected them likewise. That changed their energies by +0.03 eV at +2, +0.02 eV at +1, 0.00 eV at 0, −0.04 eV at −1 and −0.04 eV at −2. DD-RSH-CAM wasn't run in that cell, and its energies at those charges are given the same changes.", "As the Fermi level rises through the gap, the defect's charge seems to go from +2 to 0, then −2. (+2/0) lies 1.44 eV above the valence-band top and 5.30 eV below the conduction-band bottom. It takes more than one electron at once (negative U), and there the charge +1 lies 0.30 eV higher. (0/−2) isn't settled, and came out 5.85 eV above the valence-band top and 0.89 eV below the conduction-band bottom. It takes more than one electron at once (negative U), and there the charge −1 lies 0.70 eV higher.", "Counting from the valence-band top, the study from r²SCAN's energies, in HSE06's gap of 5.7 eV, has (+2/0) at 0.63 eV; (0/−2) at 5.07 eV. That puts (+2/0) 5.09 eV and (0/−2) 0.65 eV below HSE06's conduction-band bottom. Not all of that study's levels are settled.", "At a charge of 0, it has 4 O at 1.99 Å, where Ge had 4 O at 1.76 Å. At a charge of −2, it has 4 O at 1.99 Å, where Ge had 4 O at 1.76 Å. At a charge of +2, it has 5 O at 1.95 to 2.18 Å, where Ge had 4 O at 1.76 Å, and lies 0.3 Å off the site, and one O atom has moved 1.2 Å off its site.", "The defect's own relaxation in DD-RSH-CAM gained 0.08 eV at +2, 0.12 eV at +1, 0.01 eV at 0, 0.03 eV at −1 and 0.06 eV at −2.", "The following capture's numbers are only for information, and aren't settled, since one of its two states isn't counted as stable. At a charge of +2 the defect can capture an electron from the conduction-band bottom, which frees 5.00 eV. The atoms then move, by 8.1 amu^½ Å in mass-weighted distance, and give 4.30 eV to phonons, so the emission peaks at 0.70 eV. Of that relaxation, 0.28 eV is the correction for the cell's size, mostly for the ions' polarisation beyond it. The motion and its forces are only those within the cell. By the forces that set off that motion, the phonons' mean energy is 52 meV, and so the Huang–Rhys factor is 82. That makes the band 1.12 eV wide at half its height in the cold, and 1.28 eV at 300 K. The two states' parabolas cross 0.03 eV up, which is the classical barrier to capture without light. Any error in DD-RSH-CAM's gap passes into these energies. This capture is at the level (+2/+1), 1.74 eV above the valence-band top and 5.00 eV below the conduction-band bottom. That isn't among the levels above, since the state at a charge of +1 misses being stable by 0.30 eV where it comes nearest. In that state, with one unpaired electron and 72% of the atoms' spin on one O, it has 4 O at 1.99 Å, where Ge had 4 O at 1.76 Å.", "In the study in r²SCAN, but for the move of the valence-band top to HSE06's, the last hole at a charge of +2 is bound hardly more deeply, if at all, than one that traps itself in the perfect crystal, which gains 0.42 eV with its self-interaction avoided. So it may belong or pass to the host, and that charge may not be stable."]}, "run_times": {"this_property": ["Our DFT code, r²SCAN DFPT permittivity and Born charges with their ground state (12 atoms, 75 k-points, 75-point k-mesh for the density and further k-points of its own for the field's response): 22 s on 4 vCPUs (Intel Xeon Platinum 8259CL).", "Our DFT code, RPA@r²SCAN dielectric matrix at one q-point with its ground state (12 atoms, 9 k-points, 1,184 empty bands, 150 eV screening cutoff): 29 s on 16 vCPUs (Intel Xeon).", "Our DFT code, DD-RSH-CAM single point (12 atoms, 75 k-points): 29 s on 16 vCPUs (Intel Xeon).", "Our DFT code, DD-RSH-CAM's screened stand-in single point with band energies (12 atoms, 75 k-points, bands at 6 k-points): 72 s on 16 vCPUs (AMD EPYC).", "Our DFT code, r²SCAN single point (12 atoms, 75 k-points): 4 s on 4 vCPUs (AMD EPYC 9R45).", "Our DFT code, HSE06 single point with band energies (12 atoms, 75 k-points, bands at 6 k-points): 53 s on 16 vCPUs (AMD EPYC).", "Our DFT code, r²SCAN single point with band energies (12 atoms, 147 k-points, bands at 4 k-points): 10 s on 4 vCPUs (Intel Xeon 6975P-C).", "Our DFT code, r²SCAN DFPT Γ-point phonons, permittivity and Born charges with their ground state (12 atoms, 75 k-points, 75-point k-mesh for the density and further k-points of its own for the field's response): 77 s on 4 vCPUs (Intel Xeon Platinum 8488C).", "pydefect, finite-size charge corrections, 30 runs: 2 to 3 s each on 4 vCPUs, summing to 61 s.", "Its runs, timed or not, include those on the perfect crystal, and the semilocal search for the defect's structures."]}}